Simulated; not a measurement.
{"material": "amorphous Ba₀.₆Ti₀.₄O₁.₂N₀.₁₃ on GaN", "family": "amorphous insulators on GaN and silicon carbide", "design": {"channel": "GaN", "host": "Ba", "guest": "Ti", "share": 0.4, "nitrogen": 0.1}, "what": "one periodic stack of amorphous Ba₀.₆Ti₀.₄O₁.₂N₀.₁₃ and GaN(0001), with two interfaces", "formula": "Ba26Ga120Ti17H18N126O60", "method": "Quenched from the melt with the learned potential PET-MAD, and partly relaxed in r²SCAN with the channel's inner planes held. The barriers use this stack's line-up, HSE06 edges for the channel, and dielectric-dependent PBE0 edges for the vibrating glass. The channel is two mirrored halves, whose backs are capped with hydrogen and face each other across a gap.", "check_against_measurements": {"summary": "Barriers for holes were compared with 18 photoemission values from three groups, mostly of simple oxides on GaN. A change of insulator within one group's values was 0.63 eV off, against 1.03 eV for predicting no change, but among the metal oxides alone it was hardly better than predicting no change. Barriers for electrons failed the same check (1.6 eV off, no better than no change), and oxynitrides, the interface's own dipole and the other properties are unchecked.", "properties": {"barrier for holes": {"bar": "missed, with an error in a change of 0.63 eV, where 0.5 was allowed and predicting no change gives 1.03", "least_change_taken_as_resolved": "0.65 eV"}}, "failed": {"barrier for electrons": "an error in a change of 1.63 eV, against a bar of 0.50 and 1.60 for predicting no change"}}, "known_limit": "Against 12 measured cases on GaN and SiC, ten of this method's conduction edges were within about 0.8 eV, as often high as low. MgO's was about 3 eV too low, and that of an oxide of Al and Ti 1.5 eV too high. So a change in the barrier for electrons between insulators was no better than predicting none.", "caveats": ["By our own rule, a cell is partly crystallised if its cations' strongest Bragg peak is over half a perfect crystal's. Glassy ones have 0.15 to 0.4 of it, and some lie between.", "The hybrid's gaps of these glasses can miss those of real films by about 2 eV either way. Silica's is 9.9 eV against a measured 8.9 (Afanas'ev and Stesmans, 2000), and MgO's barriers on GaN are 2.3 eV for holes and 0.1 for electrons, against a measured 1.2 and 2.8 (Supardan and colleagues, 2019)."], "quench_ps": 13.8, "partly_crystallised": false, "strongest_bragg_peak_of_the_cations": 0.224, "barriers_ev": {"electrons": 1.954, "holes": -0.226}, "r2scan_gap_at_one_k_point_ev": 0.881, "largest_force_left_ev_angstrom": 0.24, "structure_from_learned_potential": {"lattice_angstrom": [[9.567, 5.524, 0.0], [-9.567, 5.524, 0.0], [0.0, 0.0, 51.111]], "sites_fractional": [["Ga", 0.002, 0.5048, 0.5461], ["Ga", 0.1686, 0.8384, 0.5511], ["Ga", 0.9995, 0.9995, 0.5495], ["Ga", 0.1684, 0.3364, 0.5419], ["Ga", 0.3337, 0.6749, 0.5528], ["Ga", 0.333, 0.1693, 0.5479], ["Ga", 0.4963, 0.4984, 0.5505], ["Ga", 0.6745, 0.832, 0.5516], ["Ga", 0.5004, 0.9991, 0.5392], ["Ga", 0.6629, 0.3347, 0.5484], ["Ga", 0.8364, 0.6667, 0.5493], ["Ga", 0.8337, 0.1661, 0.5499], ["N", 0.1701, 0.6731, 0.5368], ["N", 0.3347, 0.0036, 0.5353], ["N", 0.1648, 0.1672, 0.5355], ["N", 0.3335, 0.5076, 0.537], ["N", 0.506, 0.833, 0.5372], ["N", 0.4986, 0.335, 0.5361], ["N", 0.6647, 0.6625, 0.5373], ["N", 0.8338, 0.0019, 0.5372], ["N", 0.6689, 0.169, 0.5359], ["N", 0.8309, 0.4987, 0.5356], ["N", 0.0019, 0.8352, 0.5362], ["N", 0.9987, 0.3324, 0.5358], ["Ga", 0.1684, 0.6689, 0.4986], ["Ga", 0.3303, 0.9997, 0.4969], ["Ga", 0.1656, 0.1647, 0.4971], ["Ga", 0.3357, 0.5032, 0.498], ["Ga", 0.5011, 0.8296, 0.4979], ["Ga", 0.5001, 0.3341, 0.4981], ["Ga", 0.6669, 0.666, 0.4989], ["Ga", 0.8331, 0.9996, 0.4987], ["Ga", 0.6696, 0.1697, 0.4971], ["Ga", 0.8327, 0.5007, 0.4978], ["Ga", 0.0002, 0.8331, 0.4985], ["Ga", 0.9984, 0.3329, 0.4971], ["N", 0.0, 0.5, 0.4856], ["N", 0.1667, 0.8333, 0.4856], ["N", 0.0, 0.0, 0.4856], ["N", 0.1667, 0.3333, 0.4856], ["N", 0.3333, 0.6667, 0.4856], ["N", 0.3333, 0.1667, 0.4856], ["N", 0.5, 0.5, 0.4856], ["N", 0.6667, 0.8333, 0.4856], ["N", 0.5, 0.0, 0.4856], ["N", 0.6667, 0.3333, 0.4856], ["N", 0.8333, 0.6667, 0.4856], ["N", 0.8333, 0.1667, 0.4856], ["Ga", 0.0, 0.5, 0.4473], ["Ga", 0.1667, 0.8333, 0.4473], ["Ga", 0.0, 0.0, 0.4473], ["Ga", 0.1667, 0.3333, 0.4473], ["Ga", 0.3333, 0.6667, 0.4473], ["Ga", 0.3333, 0.1667, 0.4473], ["Ga", 0.5, 0.5, 0.4473], ["Ga", 0.6667, 0.8333, 0.4473], ["Ga", 0.5, 0.0, 0.4473], ["Ga", 0.6667, 0.3333, 0.4473], ["Ga", 0.8333, 0.6667, 0.4473], ["Ga", 0.8333, 0.1667, 0.4473], ["N", 0.1667, 0.6667, 0.4348], ["N", 0.3333, 1.0, 0.4348], ["N", 0.1667, 0.1667, 0.4348], ["N", 0.3333, 0.5, 0.4348], ["N", 0.5, 0.8333, 0.4348], ["N", 0.5, 0.3333, 0.4348], ["N", 0.6667, 0.6667, 0.4348], ["N", 0.8333, 1.0, 0.4348], ["N", 0.6667, 0.1667, 0.4348], ["N", 0.8333, 0.5, 0.4348], ["N", 0.0, 0.8333, 0.4348], ["N", 1.0, 0.3333, 0.4348], ["Ga", 0.1667, 0.6667, 0.3965], ["Ga", 0.3333, 1.0, 0.3965], ["Ga", 0.1667, 0.1667, 0.3965], ["Ga", 0.3333, 0.5, 0.3965], ["Ga", 0.5, 0.8333, 0.3965], ["Ga", 0.5, 0.3333, 0.3965], ["Ga", 0.6667, 0.6667, 0.3965], ["Ga", 0.8333, 1.0, 0.3965], ["Ga", 0.6667, 0.1667, 0.3965], ["Ga", 0.8333, 0.5, 0.3965], ["Ga", 0.0, 0.8333, 0.3965], ["Ga", 1.0, 0.3333, 0.3965], ["N", 0.0, 0.5, 0.384], ["N", 0.1667, 0.8333, 0.384], ["N", 0.0, 0.0, 0.384], ["N", 0.1667, 0.3333, 0.384], ["N", 0.3333, 0.6667, 0.384], ["N", 0.3333, 0.1667, 0.384], ["N", 0.5, 0.5, 0.384], ["N", 0.6667, 0.8333, 0.384], ["N", 0.5, 0.0, 0.384], ["N", 0.6667, 0.3333, 0.384], ["N", 0.8333, 0.6667, 0.384], ["N", 0.8333, 0.1667, 0.384], ["Ga", 0.0, 0.5, 0.3457], ["Ga", 0.1667, 0.8333, 0.3457], ["Ga", 0.0, 0.0, 0.3457], ["Ga", 0.1667, 0.3333, 0.3457], ["Ga", 0.3333, 0.6667, 0.3457], ["Ga", 0.3333, 0.1667, 0.3457], ["Ga", 0.5, 0.5, 0.3457], ["Ga", 0.6667, 0.8333, 0.3457], ["Ga", 0.5, 0.0, 0.3457], ["Ga", 0.6667, 0.3333, 0.3457], ["Ga", 0.8333, 0.6667, 0.3457], ["Ga", 0.8333, 0.1667, 0.3457], ["N", 0.1667, 0.6667, 0.3332], ["N", 0.3333, 1.0, 0.3332], ["N", 0.1667, 0.1667, 0.3332], ["N", 0.3333, 0.5, 0.3332], ["N", 0.5, 0.8333, 0.3332], ["N", 0.5, 0.3333, 0.3332], ["N", 0.6667, 0.6667, 0.3332], ["N", 0.8333, 1.0, 0.3332], ["N", 0.6667, 0.1667, 0.3332], ["N", 0.8333, 0.5, 0.3332], ["N", 0.0, 0.8333, 0.3332], ["N", 1.0, 0.3333, 0.3332], ["H", 0.3333, 1.0, 0.3132], ["H", 0.1667, 0.1667, 0.3132], ["H", 0.3333, 0.5, 0.3132], ["H", 0.5, 0.8333, 0.3132], ["H", 0.6667, 0.6667, 0.3132], ["H", 0.6667, 0.1667, 0.3132], ["H", 0.8333, 0.5, 0.3132], ["H", 0.0, 0.8333, 0.3132], ["H", 1.0, 0.3333, 0.3132], ["Ga", 0.0147, 0.5017, 0.0023], ["Ga", 0.1706, 0.8354, 0.9962], ["Ga", 0.002, 0.0236, 0.9995], ["Ga", 0.1507, 0.3329, 0.0008], ["Ga", 0.3086, 0.6433, 0.0003], ["Ga", 0.3382, 0.1747, 0.9971], ["Ga", 0.5046, 0.4978, 0.0002], ["Ga", 0.663, 0.8316, 0.9993], ["Ga", 0.4978, 0.9972, 0.0063], ["Ga", 0.6907, 0.3351, 0.9982], ["Ga", 0.8401, 0.6732, 0.9997], ["Ga", 0.8475, 0.1669, 0.9997], ["N", 0.1668, 0.6749, 0.0144], ["N", 0.3335, 0.0044, 0.0113], ["N", 0.1744, 0.1755, 0.0127], ["N", 0.3354, 0.4931, 0.0127], ["N", 0.488, 0.8216, 0.01], ["N", 0.5155, 0.3345, 0.0106], ["N", 0.669, 0.6681, 0.0122], ["N", 0.8251, 0.993, 0.0133], ["N", 0.6718, 0.1593, 0.0121], ["N", 0.8461, 0.5088, 0.012], ["N", 0.0068, 0.8479, 0.0093], ["N", 0.9922, 0.3322, 0.0157], ["Ga", 0.1666, 0.6683, 0.0516], ["Ga", 0.3305, 0.0004, 0.0505], ["Ga", 0.1681, 0.1678, 0.0506], ["Ga", 0.3338, 0.4985, 0.0509], ["Ga", 0.4987, 0.8299, 0.0508], ["Ga", 0.502, 0.333, 0.0496], ["Ga", 0.6672, 0.6667, 0.0505], ["Ga", 0.8326, 0.9991, 0.0511], ["Ga", 0.6695, 0.168, 0.0511], ["Ga", 0.835, 0.5014, 0.0505], ["Ga", 0.0016, 0.8359, 0.0493], ["Ga", 0.9993, 0.3332, 0.0526], ["N", 0.0, 0.5, 0.0633], ["N", 0.1667, 0.8333, 0.0633], ["N", 0.0, 0.0, 0.0633], ["N", 0.1667, 0.3333, 0.0633], ["N", 0.3333, 0.6667, 0.0633], ["N", 0.3333, 0.1667, 0.0633], ["N", 0.5, 0.5, 0.0633], ["N", 0.6667, 0.8333, 0.0633], ["N", 0.5, 0.0, 0.0633], ["N", 0.6667, 0.3333, 0.0633], ["N", 0.8333, 0.6667, 0.0633], ["N", 0.8333, 0.1667, 0.0633], ["Ga", 0.0, 0.5, 0.1016], ["Ga", 0.1667, 0.8333, 0.1016], ["Ga", 0.0, 0.0, 0.1016], ["Ga", 0.1667, 0.3333, 0.1016], ["Ga", 0.3333, 0.6667, 0.1016], ["Ga", 0.3333, 0.1667, 0.1016], ["Ga", 0.5, 0.5, 0.1016], ["Ga", 0.6667, 0.8333, 0.1016], ["Ga", 0.5, 0.0, 0.1016], ["Ga", 0.6667, 0.3333, 0.1016], ["Ga", 0.8333, 0.6667, 0.1016], ["Ga", 0.8333, 0.1667, 0.1016], ["N", 0.1667, 0.6667, 0.1142], ["N", 0.3333, 1.0, 0.1142], ["N", 0.1667, 0.1667, 0.1142], ["N", 0.3333, 0.5, 0.1142], ["N", 0.5, 0.8333, 0.1142], ["N", 0.5, 0.3333, 0.1142], ["N", 0.6667, 0.6667, 0.1142], ["N", 0.8333, 1.0, 0.1142], ["N", 0.6667, 0.1667, 0.1142], ["N", 0.8333, 0.5, 0.1142], ["N", 0.0, 0.8333, 0.1142], ["N", 1.0, 0.3333, 0.1142], ["Ga", 0.1667, 0.6667, 0.1524], ["Ga", 0.3333, 1.0, 0.1524], ["Ga", 0.1667, 0.1667, 0.1524], ["Ga", 0.3333, 0.5, 0.1524], ["Ga", 0.5, 0.8333, 0.1524], ["Ga", 0.5, 0.3333, 0.1524], ["Ga", 0.6667, 0.6667, 0.1524], ["Ga", 0.8333, 1.0, 0.1524], ["Ga", 0.6667, 0.1667, 0.1524], ["Ga", 0.8333, 0.5, 0.1524], ["Ga", 0.0, 0.8333, 0.1524], ["Ga", 1.0, 0.3333, 0.1524], ["N", 0.0, 0.5, 0.165], ["N", 0.1667, 0.8333, 0.165], ["N", 0.0, 0.0, 0.165], ["N", 0.1667, 0.3333, 0.165], ["N", 0.3333, 0.6667, 0.165], ["N", 0.3333, 0.1667, 0.165], ["N", 0.5, 0.5, 0.165], ["N", 0.6667, 0.8333, 0.165], ["N", 0.5, 0.0, 0.165], ["N", 0.6667, 0.3333, 0.165], ["N", 0.8333, 0.6667, 0.165], ["N", 0.8333, 0.1667, 0.165], ["Ga", 0.0, 0.5, 0.2033], ["Ga", 0.1667, 0.8333, 0.2033], ["Ga", 0.0, 0.0, 0.2033], ["Ga", 0.1667, 0.3333, 0.2033], ["Ga", 0.3333, 0.6667, 0.2033], ["Ga", 0.3333, 0.1667, 0.2033], ["Ga", 0.5, 0.5, 0.2033], ["Ga", 0.6667, 0.8333, 0.2033], ["Ga", 0.5, 0.0, 0.2033], ["Ga", 0.6667, 0.3333, 0.2033], ["Ga", 0.8333, 0.6667, 0.2033], ["Ga", 0.8333, 0.1667, 0.2033], ["N", 0.1667, 0.6667, 0.2158], ["N", 0.3333, 1.0, 0.2158], ["N", 0.1667, 0.1667, 0.2158], ["N", 0.3333, 0.5, 0.2158], ["N", 0.5, 0.8333, 0.2158], ["N", 0.5, 0.3333, 0.2158], ["N", 0.6667, 0.6667, 0.2158], ["N", 0.8333, 1.0, 0.2158], ["N", 0.6667, 0.1667, 0.2158], ["N", 0.8333, 0.5, 0.2158], ["N", 0.0, 0.8333, 0.2158], ["N", 1.0, 0.3333, 0.2158], ["H", 0.3333, 1.0, 0.2357], ["H", 0.1667, 0.1667, 0.2357], ["H", 0.3333, 0.5, 0.2357], ["H", 0.5, 0.8333, 0.2357], ["H", 0.6667, 0.6667, 0.2357], ["H", 0.6667, 0.1667, 0.2357], ["H", 0.8333, 0.5, 0.2357], ["H", 0.0, 0.8333, 0.2357], ["H", 1.0, 0.3333, 0.2357], ["O", 0.7067, 0.8203, 0.5864], ["Ti", 0.8279, 0.0277, 0.8466], ["O", 0.3097, 0.1733, 0.5831], ["Ba", 0.9361, 0.1772, 0.6371], ["O", 0.6703, 0.7169, 0.7417], ["Ba", 0.1295, 0.6723, 0.6168], ["O", 0.0758, 0.8341, 0.7938], ["O", 0.9897, 0.4857, 0.5816], ["O", 0.1583, 0.7107, 0.89], ["O", 0.5999, 0.0762, 0.769], ["O", 0.8672, 0.3798, 0.6303], ["O", 0.4646, 0.4029, 0.6377], ["Ti", 0.9769, 0.6437, 0.7907], ["O", 0.8092, 0.7137, 0.6957], ["O", 0.1262, 0.2274, 0.6743], ["O", 0.8599, 0.6693, 0.5848], ["Ti", 0.2544, 0.6311, 0.7584], ["Ba", 0.5001, 0.6717, 0.6213], ["O", 0.9894, 0.1649, 0.832], ["O", 0.2136, 0.3214, 0.6227], ["O", 0.665, 0.8349, 0.9625], ["Ti", 0.159, 0.9994, 0.6035], ["N", 0.5542, 0.1306, 0.6545], ["O", 0.0679, 0.5559, 0.7707], ["O", 0.3791, 0.2527, 0.7392], ["Ti", 0.2331, 0.5987, 0.882], ["O", 0.1777, 0.5133, 0.8508], ["O", 0.8091, 0.1145, 0.8753], ["Ba", 0.7743, 0.1512, 0.9246], ["O", 0.4168, 0.3309, 0.8938], ["O", 0.8616, 0.8809, 0.8493], ["N", 0.311, 0.0523, 0.6932], ["O", 0.2942, 0.1144, 0.6309], ["Ti", 0.4376, 0.2344, 0.7072], ["Ba", 0.6875, 0.4232, 0.6596], ["Ti", 0.3613, 0.3171, 0.6091], ["O", 0.7658, 0.3258, 0.9664], ["O", 0.1608, 0.4981, 0.9762], ["Ti", 0.8469, 0.759, 0.7301], ["O", 0.3589, 0.4077, 0.829], ["Ba", 0.695, 0.9768, 0.7326], ["Ti", 0.6724, 0.6789, 0.9508], ["O", 0.8798, 0.1544, 0.7707], ["O", 0.8198, 0.6607, 0.9634], ["N", 0.6945, 0.9806, 0.818], ["O", 0.0144, 0.8801, 0.6274], ["Ti", 0.2903, 0.3627, 0.6607], ["O", 0.3534, 0.6158, 0.7853], ["Ba", 0.8953, 0.3887, 0.8625], ["Ti", 0.6861, 0.3909, 0.8123], ["Ba", 0.5028, 0.4928, 0.7709], ["O", 0.3155, 0.5326, 0.6645], ["O", 0.1924, 0.7986, 0.9626], ["Ti", 0.3314, 0.244, 0.8152], ["Ti", 0.6253, 0.0124, 0.6676], ["O", 0.3492, 0.7108, 0.5873], ["N", 0.5012, 0.2769, 0.8004], ["Ba", 0.9728, 0.5682, 0.9364], ["O", 0.4137, 0.3646, 0.6877], ["O", 0.0035, 0.6019, 0.823], ["O", 0.8002, 0.3772, 0.9065], ["O", 0.4486, 0.4627, 0.5852], ["Ba", 0.5649, 0.3173, 0.9356], ["O", 0.6606, 0.3173, 0.5846], ["O", 0.4221, 0.7013, 0.8784], ["O", 0.2085, 0.2036, 0.7873], ["O", 0.7365, 0.693, 0.6319], ["Ba", 0.0189, 0.9484, 0.6773], ["O", 0.8252, 0.1869, 0.586], ["Ba", 0.8022, 0.3964, 0.7466], ["Ti", 0.8315, 0.3507, 0.5967], ["O", 0.3013, 0.8628, 0.6494], ["Ba", 0.188, 0.2737, 0.8698], ["Ba", 0.3727, 0.8449, 0.9287], ["O", 0.0052, 0.9984, 0.5853], ["Ba", 0.0668, 0.829, 0.8492], ["N", 0.2032, 0.8854, 0.5864], ["Ba", 0.5873, 0.5686, 0.8731], ["Ba", 0.1029, 0.3914, 0.8059], ["Ba", 0.4996, 0.1788, 0.8711], ["Ba", 0.5058, 0.0178, 0.6055], ["O", 0.6256, 0.3091, 0.7079], ["O", 0.6515, 0.9527, 0.6363], ["O", 0.1661, 0.4518, 0.9048], ["Ti", 0.8422, 0.7919, 0.606], ["O", 0.5267, 0.8647, 0.691], ["O", 0.9897, 0.1661, 0.9754], ["O", 0.9241, 0.6619, 0.7422], ["O", 0.5229, 0.0792, 0.9155], ["Ti", 0.3633, 0.0455, 0.6584], ["Ba", 0.2619, 0.3632, 0.9419], ["Ba", 0.5406, 0.634, 0.697], ["O", 0.2647, 0.1064, 0.8412], ["O", 0.7946, 0.1036, 0.6827], ["Ba", 0.9566, 0.9811, 0.7927], ["O", 0.5098, 0.5224, 0.9635], ["N", 0.7732, 0.5422, 0.789], ["Ba", 0.1397, 0.2403, 0.7311], ["O", 0.3317, 0.1967, 0.9624], ["O", 0.3236, 0.8038, 0.7457], ["O", 0.9546, 0.9538, 0.7302], ["O", 0.2628, 0.5249, 0.7322], ["Ba", 0.2694, 0.7507, 0.697], ["Ti", 0.7343, 0.1218, 0.7935], ["Ba", 0.4498, 0.7474, 0.828], ["O", 0.7893, 0.2955, 0.8087], ["O", 0.6735, 0.6577, 0.9175], ["O", 0.6822, 0.4218, 0.8475], ["Ba", 0.342, 0.0307, 0.7681]]}, "structure_after_r2scan": {"lattice_angstrom": [[9.567, 5.524, 0.0], [-9.567, 5.524, 0.0], [0.0, 0.0, 51.111]], "sites_fractional": [["Ga", 0.0029, 0.5033, 0.5468], ["Ga", 0.1657, 0.8347, 0.5526], ["Ga", 0.0011, 0.9996, 0.5489], ["Ga", 0.1683, 0.3344, 0.5429], ["Ga", 0.3329, 0.673, 0.5525], ["Ga", 0.3333, 0.1677, 0.5488], ["Ga", 0.4952, 0.494, 0.5517], ["Ga", 0.675, 0.8291, 0.5519], ["Ga", 0.5006, 0.9974, 0.5404], ["Ga", 0.6638, 0.3333, 0.5492], ["Ga", 0.8359, 0.6645, 0.5501], ["Ga", 0.8338, 0.1628, 0.5494], ["N", 0.1693, 0.6717, 0.5368], ["N", 0.3333, 0.0002, 0.5361], ["N", 0.1679, 0.1676, 0.5353], ["N", 0.334, 0.5053, 0.5374], ["N", 0.5069, 0.8316, 0.5372], ["N", 0.4994, 0.3327, 0.5365], ["N", 0.6639, 0.6592, 0.5378], ["N", 0.8331, 0.9984, 0.5368], ["N", 0.669, 0.1676, 0.536], ["N", 0.8317, 0.4971, 0.5361], ["N", 0.0007, 0.8327, 0.5365], ["N", 0.999, 0.3309, 0.5359], ["Ga", 0.168, 0.6688, 0.4989], ["Ga", 0.3302, 0.9994, 0.4977], ["Ga", 0.1663, 0.1653, 0.4973], ["Ga", 0.3357, 0.5029, 0.4984], ["Ga", 0.5013, 0.8299, 0.4982], ["Ga", 0.5002, 0.334, 0.4985], ["Ga", 0.6667, 0.6653, 0.4994], ["Ga", 0.8329, 0.9991, 0.4987], ["Ga", 0.6691, 0.1694, 0.4974], ["Ga", 0.8327, 0.5006, 0.4983], ["Ga", 0.0, 0.8324, 0.4988], ["Ga", 0.9988, 0.333, 0.4974], ["N", 0.0, 0.5, 0.4856], ["N", 0.1667, 0.8333, 0.4856], ["N", 0.0, 0.0, 0.4856], ["N", 0.1667, 0.3333, 0.4856], ["N", 0.3333, 0.6667, 0.4856], ["N", 0.3333, 0.1667, 0.4856], ["N", 0.5, 0.5, 0.4856], ["N", 0.6667, 0.8333, 0.4856], ["N", 0.5, 0.0, 0.4856], ["N", 0.6667, 0.3333, 0.4856], ["N", 0.8333, 0.6667, 0.4856], ["N", 0.8333, 0.1667, 0.4856], ["Ga", 0.0, 0.5, 0.4473], ["Ga", 0.1667, 0.8333, 0.4473], ["Ga", 0.0, 0.0, 0.4473], ["Ga", 0.1667, 0.3333, 0.4473], ["Ga", 0.3333, 0.6667, 0.4473], ["Ga", 0.3333, 0.1667, 0.4473], ["Ga", 0.5, 0.5, 0.4473], ["Ga", 0.6667, 0.8333, 0.4473], ["Ga", 0.5, 0.0, 0.4473], ["Ga", 0.6667, 0.3333, 0.4473], ["Ga", 0.8333, 0.6667, 0.4473], ["Ga", 0.8333, 0.1667, 0.4473], ["N", 0.1667, 0.6667, 0.4348], ["N", 0.3333, 1.0, 0.4348], ["N", 0.1667, 0.1667, 0.4348], ["N", 0.3333, 0.5, 0.4348], ["N", 0.5, 0.8333, 0.4348], ["N", 0.5, 0.3333, 0.4348], ["N", 0.6667, 0.6667, 0.4348], ["N", 0.8333, 1.0, 0.4348], ["N", 0.6667, 0.1667, 0.4348], ["N", 0.8333, 0.5, 0.4348], ["N", 0.0, 0.8333, 0.4348], ["N", 1.0, 0.3333, 0.4348], ["Ga", 0.1667, 0.6667, 0.3965], ["Ga", 0.3333, 1.0, 0.3965], ["Ga", 0.1667, 0.1667, 0.3965], ["Ga", 0.3333, 0.5, 0.3965], ["Ga", 0.5, 0.8333, 0.3965], ["Ga", 0.5, 0.3333, 0.3965], ["Ga", 0.6667, 0.6667, 0.3965], ["Ga", 0.8333, 1.0, 0.3965], ["Ga", 0.6667, 0.1667, 0.3965], ["Ga", 0.8333, 0.5, 0.3965], ["Ga", 0.0, 0.8333, 0.3965], ["Ga", 1.0, 0.3333, 0.3965], ["N", 0.0, 0.5, 0.384], ["N", 0.1667, 0.8333, 0.384], ["N", 0.0, 0.0, 0.384], ["N", 0.1667, 0.3333, 0.384], ["N", 0.3333, 0.6667, 0.384], ["N", 0.3333, 0.1667, 0.384], ["N", 0.5, 0.5, 0.384], ["N", 0.6667, 0.8333, 0.384], ["N", 0.5, 0.0, 0.384], ["N", 0.6667, 0.3333, 0.384], ["N", 0.8333, 0.6667, 0.384], ["N", 0.8333, 0.1667, 0.384], ["Ga", 0.0, 0.5, 0.3457], ["Ga", 0.1667, 0.8333, 0.3457], ["Ga", 0.0, 0.0, 0.3457], ["Ga", 0.1667, 0.3333, 0.3457], ["Ga", 0.3333, 0.6667, 0.3457], ["Ga", 0.3333, 0.1667, 0.3457], ["Ga", 0.5, 0.5, 0.3457], ["Ga", 0.6667, 0.8333, 0.3457], ["Ga", 0.5, 0.0, 0.3457], ["Ga", 0.6667, 0.3333, 0.3457], ["Ga", 0.8333, 0.6667, 0.3457], ["Ga", 0.8333, 0.1667, 0.3457], ["N", 0.1667, 0.6667, 0.3332], ["N", 0.3333, 1.0, 0.3332], ["N", 0.1667, 0.1667, 0.3332], ["N", 0.3333, 0.5, 0.3332], ["N", 0.5, 0.8333, 0.3332], ["N", 0.5, 0.3333, 0.3332], ["N", 0.6667, 0.6667, 0.3332], ["N", 0.8333, 1.0, 0.3332], ["N", 0.6667, 0.1667, 0.3332], ["N", 0.8333, 0.5, 0.3332], ["N", 0.0, 0.8333, 0.3332], ["N", 1.0, 0.3333, 0.3332], ["H", 0.3333, 1.0, 0.3132], ["H", 0.1667, 0.1667, 0.3132], ["H", 0.3333, 0.5, 0.3132], ["H", 0.5, 0.8333, 0.3132], ["H", 0.6667, 0.6667, 0.3132], ["H", 0.6667, 0.1667, 0.3132], ["H", 0.8333, 0.5, 0.3132], ["H", 0.0, 0.8333, 0.3132], ["H", 1.0, 0.3333, 0.3132], ["Ga", 0.0171, 0.5014, 0.0017], ["Ga", 0.1674, 0.8348, 0.9968], ["Ga", 0.0033, 0.0276, 0.9991], ["Ga", 0.1489, 0.3261, 0.0], ["Ga", 0.307, 0.6421, 0.9997], ["Ga", 0.3384, 0.1734, 0.9975], ["Ga", 0.5035, 0.4982, 0.9999], ["Ga", 0.6666, 0.8348, 0.9988], ["Ga", 0.4943, 0.9938, 0.0069], ["Ga", 0.6908, 0.3281, 1.0], ["Ga", 0.8379, 0.6703, 0.9995], ["Ga", 0.8436, 0.1814, 0.9963], ["N", 0.167, 0.6753, 0.0147], ["N", 0.3311, 0.0024, 0.0117], ["N", 0.1763, 0.1731, 0.0136], ["N", 0.3327, 0.4907, 0.0122], ["N", 0.4886, 0.8201, 0.0099], ["N", 0.5173, 0.3358, 0.0106], ["N", 0.6689, 0.6689, 0.0122], ["N", 0.8265, 0.0032, 0.0117], ["N", 0.6636, 0.1545, 0.0142], ["N", 0.8459, 0.506, 0.0117], ["N", 0.0026, 0.8465, 0.0094], ["N", 0.9949, 0.3325, 0.0155], ["Ga", 0.1665, 0.6682, 0.0515], ["Ga", 0.3302, 0.0004, 0.0505], ["Ga", 0.168, 0.1675, 0.0508], ["Ga", 0.3329, 0.4977, 0.0503], ["Ga", 0.4985, 0.8293, 0.0505], ["Ga", 0.5024, 0.3332, 0.0494], ["Ga", 0.6671, 0.6668, 0.0503], ["Ga", 0.8328, 0.0014, 0.0498], ["Ga", 0.6685, 0.1668, 0.0516], ["Ga", 0.8355, 0.5014, 0.0503], ["Ga", 0.001, 0.8363, 0.0489], ["Ga", 0.9991, 0.3326, 0.0521], ["N", 0.0, 0.5, 0.0633], ["N", 0.1667, 0.8333, 0.0633], ["N", 0.0, 0.0, 0.0633], ["N", 0.1667, 0.3333, 0.0633], ["N", 0.3333, 0.6667, 0.0633], ["N", 0.3333, 0.1667, 0.0633], ["N", 0.5, 0.5, 0.0633], ["N", 0.6667, 0.8333, 0.0633], ["N", 0.5, 0.0, 0.0633], ["N", 0.6667, 0.3333, 0.0633], ["N", 0.8333, 0.6667, 0.0633], ["N", 0.8333, 0.1667, 0.0633], ["Ga", 0.0, 0.5, 0.1016], ["Ga", 0.1667, 0.8333, 0.1016], ["Ga", 0.0, 0.0, 0.1016], ["Ga", 0.1667, 0.3333, 0.1016], ["Ga", 0.3333, 0.6667, 0.1016], ["Ga", 0.3333, 0.1667, 0.1016], ["Ga", 0.5, 0.5, 0.1016], ["Ga", 0.6667, 0.8333, 0.1016], ["Ga", 0.5, 0.0, 0.1016], ["Ga", 0.6667, 0.3333, 0.1016], ["Ga", 0.8333, 0.6667, 0.1016], ["Ga", 0.8333, 0.1667, 0.1016], ["N", 0.1667, 0.6667, 0.1142], ["N", 0.3333, 1.0, 0.1142], ["N", 0.1667, 0.1667, 0.1142], ["N", 0.3333, 0.5, 0.1142], ["N", 0.5, 0.8333, 0.1142], ["N", 0.5, 0.3333, 0.1142], ["N", 0.6667, 0.6667, 0.1142], ["N", 0.8333, 1.0, 0.1142], ["N", 0.6667, 0.1667, 0.1142], ["N", 0.8333, 0.5, 0.1142], ["N", 0.0, 0.8333, 0.1142], ["N", 1.0, 0.3333, 0.1142], ["Ga", 0.1667, 0.6667, 0.1524], ["Ga", 0.3333, 1.0, 0.1524], ["Ga", 0.1667, 0.1667, 0.1524], ["Ga", 0.3333, 0.5, 0.1524], ["Ga", 0.5, 0.8333, 0.1524], ["Ga", 0.5, 0.3333, 0.1524], ["Ga", 0.6667, 0.6667, 0.1524], ["Ga", 0.8333, 1.0, 0.1524], ["Ga", 0.6667, 0.1667, 0.1524], ["Ga", 0.8333, 0.5, 0.1524], ["Ga", 0.0, 0.8333, 0.1524], ["Ga", 1.0, 0.3333, 0.1524], ["N", 0.0, 0.5, 0.165], ["N", 0.1667, 0.8333, 0.165], ["N", 0.0, 0.0, 0.165], ["N", 0.1667, 0.3333, 0.165], ["N", 0.3333, 0.6667, 0.165], ["N", 0.3333, 0.1667, 0.165], ["N", 0.5, 0.5, 0.165], ["N", 0.6667, 0.8333, 0.165], ["N", 0.5, 0.0, 0.165], ["N", 0.6667, 0.3333, 0.165], ["N", 0.8333, 0.6667, 0.165], ["N", 0.8333, 0.1667, 0.165], ["Ga", 0.0, 0.5, 0.2033], ["Ga", 0.1667, 0.8333, 0.2033], ["Ga", 0.0, 0.0, 0.2033], ["Ga", 0.1667, 0.3333, 0.2033], ["Ga", 0.3333, 0.6667, 0.2033], ["Ga", 0.3333, 0.1667, 0.2033], ["Ga", 0.5, 0.5, 0.2033], ["Ga", 0.6667, 0.8333, 0.2033], ["Ga", 0.5, 0.0, 0.2033], ["Ga", 0.6667, 0.3333, 0.2033], ["Ga", 0.8333, 0.6667, 0.2033], ["Ga", 0.8333, 0.1667, 0.2033], ["N", 0.1667, 0.6667, 0.2158], ["N", 0.3333, 1.0, 0.2158], ["N", 0.1667, 0.1667, 0.2158], ["N", 0.3333, 0.5, 0.2158], ["N", 0.5, 0.8333, 0.2158], ["N", 0.5, 0.3333, 0.2158], ["N", 0.6667, 0.6667, 0.2158], ["N", 0.8333, 1.0, 0.2158], ["N", 0.6667, 0.1667, 0.2158], ["N", 0.8333, 0.5, 0.2158], ["N", 0.0, 0.8333, 0.2158], ["N", 1.0, 0.3333, 0.2158], ["H", 0.3333, 1.0, 0.2357], ["H", 0.1667, 0.1667, 0.2357], ["H", 0.3333, 0.5, 0.2357], ["H", 0.5, 0.8333, 0.2357], ["H", 0.6667, 0.6667, 0.2357], ["H", 0.6667, 0.1667, 0.2357], ["H", 0.8333, 0.5, 0.2357], ["H", 0.0, 0.8333, 0.2357], ["H", 1.0, 0.3333, 0.2357], ["O", 0.7062, 0.8147, 0.5868], ["Ti", 0.7947, 0.0136, 0.8448], ["O", 0.3161, 0.163, 0.5841], ["Ba", 0.9208, 0.1349, 0.6327], ["O", 0.657, 0.716, 0.7351], ["Ba", 0.1353, 0.6543, 0.6202], ["O", 0.0365, 0.827, 0.7989], ["O", 0.9957, 0.4846, 0.5822], ["O", 0.138, 0.7079, 0.8905], ["O", 0.5816, 0.0832, 0.7638], ["O", 0.8694, 0.3648, 0.6299], ["O", 0.4414, 0.3917, 0.6415], ["Ti", 0.9328, 0.6381, 0.7944], ["O", 0.8425, 0.7208, 0.6957], ["O", 0.102, 0.2269, 0.6714], ["O", 0.8545, 0.6615, 0.5856], ["Ti", 0.2007, 0.6196, 0.7599], ["Ba", 0.4843, 0.6578, 0.6197], ["O", 0.969, 0.1317, 0.832], ["O", 0.2006, 0.3092, 0.6201], ["O", 0.6737, 0.8337, 0.9623], ["Ti", 0.1474, 0.9932, 0.6037], ["N", 0.5347, 0.1048, 0.6531], ["O", 0.0251, 0.5492, 0.7763], ["O", 0.3777, 0.2683, 0.7404], ["Ti", 0.2096, 0.5952, 0.881], ["O", 0.137, 0.4911, 0.8518], ["O", 0.7871, 0.1121, 0.873], ["Ba", 0.7603, 0.137, 0.9223], ["O", 0.3892, 0.3225, 0.8967], ["O", 0.7874, 0.8465, 0.8507], ["N", 0.3137, 0.0951, 0.6923], ["O", 0.2842, 0.1073, 0.6307], ["Ti", 0.4252, 0.2746, 0.7068], ["Ba", 0.6808, 0.3966, 0.6558], ["Ti", 0.3514, 0.3047, 0.611], ["O", 0.7918, 0.2908, 0.9723], ["O", 0.1611, 0.5076, 0.9755], ["Ti", 0.8418, 0.7633, 0.7302], ["O", 0.3298, 0.4001, 0.8278], ["Ba", 0.6835, 0.9728, 0.7306], ["Ti", 0.6719, 0.6731, 0.9505], ["O", 0.8598, 0.159, 0.7693], ["O", 0.8129, 0.6448, 0.9635], ["N", 0.6702, 0.9785, 0.8144], ["O", 0.9889, 0.8949, 0.6274], ["Ti", 0.2649, 0.3685, 0.6606], ["O", 0.3137, 0.6038, 0.7841], ["Ba", 0.8622, 0.3863, 0.8634], ["Ti", 0.649, 0.377, 0.8135], ["Ba", 0.4826, 0.4946, 0.7708], ["O", 0.2765, 0.5356, 0.6579], ["O", 0.1872, 0.8015, 0.9631], ["Ti", 0.2991, 0.234, 0.8146], ["Ti", 0.6097, 0.9877, 0.6651], ["O", 0.3456, 0.7094, 0.5868], ["N", 0.4671, 0.2583, 0.8011], ["Ba", 0.9901, 0.5607, 0.9362], ["O", 0.3656, 0.3944, 0.6928], ["O", 0.9436, 0.5943, 0.8276], ["O", 0.7965, 0.3721, 0.9104], ["O", 0.4466, 0.4521, 0.5862], ["Ba", 0.5645, 0.3211, 0.9338], ["O", 0.6644, 0.3143, 0.5854], ["O", 0.3982, 0.6948, 0.8759], ["O", 0.1816, 0.1981, 0.7856], ["O", 0.7183, 0.6678, 0.633], ["Ba", 0.033, 0.955, 0.6789], ["O", 0.8255, 0.1791, 0.5853], ["Ba", 0.7735, 0.3999, 0.7486], ["Ti", 0.8369, 0.344, 0.5964], ["O", 0.2385, 0.8503, 0.6564], ["Ba", 0.1604, 0.2698, 0.8694], ["Ba", 0.3541, 0.8468, 0.9269], ["O", 0.0176, 0.0175, 0.5838], ["Ba", 0.0232, 0.8291, 0.8503], ["N", 0.1859, 0.8696, 0.5885], ["Ba", 0.5663, 0.5677, 0.8731], ["Ba", 0.0709, 0.3723, 0.8057], ["Ba", 0.4562, 0.1635, 0.8705], ["Ba", 0.4933, 0.0225, 0.6048], ["O", 0.6149, 0.3655, 0.7038], ["O", 0.6284, 0.9276, 0.6332], ["O", 0.1577, 0.4641, 0.9067], ["Ti", 0.8251, 0.7738, 0.6077], ["O", 0.5149, 0.8409, 0.6883], ["O", 0.0132, 0.1762, 0.9749], ["O", 0.8992, 0.6708, 0.7501], ["O", 0.5124, 0.081, 0.9153], ["Ti", 0.3459, 0.0406, 0.66], ["Ba", 0.2589, 0.354, 0.9402], ["Ba", 0.586, 0.6426, 0.6866], ["O", 0.2347, 0.1048, 0.8421], ["O", 0.7792, 0.0793, 0.6791], ["Ba", 0.9299, 0.9772, 0.7894], ["O", 0.5071, 0.5217, 0.9634], ["N", 0.7256, 0.5326, 0.7914], ["Ba", 0.123, 0.2459, 0.7325], ["O", 0.3391, 0.1979, 0.963], ["O", 0.2764, 0.7877, 0.7448], ["O", 0.9418, 0.9575, 0.7314], ["O", 0.179, 0.502, 0.7333], ["Ba", 0.2544, 0.7043, 0.6967], ["Ti", 0.707, 0.1215, 0.7903], ["Ba", 0.4421, 0.7275, 0.8263], ["O", 0.7597, 0.2907, 0.8071], ["O", 0.6689, 0.6474, 0.9172], ["O", 0.638, 0.3969, 0.8493], ["Ba", 0.3244, 0.0326, 0.7654]]}, "definitions": "The barrier for holes is the channel's valence edge less the insulator's, and that for electrons is the insulator's conduction edge less the channel's. By our own rule, the glass's valence edge passes over one filled level for every 20 anions, which in oxides usually puts it 0.2 to 0.7 eV under the highest, and with nitrogen can put it further. Its conduction edge passes over up to as many empty levels that are spread over fewer than ten atoms.", "run_times": ["r²SCAN and HSE06 on the channel's crystal (4 atoms): 11 s on 16 vCPUs (Intel Xeon).", "melt, quench and vibrations of the glass with PET-MAD, 6 runs (98 atoms): 744 to 1,005 s each on 4 vCPUs (Intel Xeon).", "r²SCAN relaxation of the glass in the DFT code, 6 runs (98 atoms): 299 to 1,301 s each on 16 vCPUs (AMD EPYC, Intel Xeon).", "levels of the glass in the DFT code, once with HSE06 and twice with dielectric-dependent PBE0, 6 runs (98 atoms): 352 to 414 s each on 16 vCPUs (AMD EPYC).", "melt and quench of the insulator on the channel with PET-MAD, 10 runs (277 atoms): 538 to 1,816 s each on 16 vCPUs (AMD EPYC, Intel Xeon).", "r²SCAN relaxation of the stack in the DFT code, 10 runs (367 atoms): 672 to 2,663 s each on 16 vCPUs (AMD EPYC, Intel Xeon)."]}